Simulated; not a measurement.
{"formula": "C14H18BrClN2", "space_group": "P-1", "property": "relaxed structure and formation energy", "method": {"name": "r²SCAN+rVV10", "program": "dft", "known_error": "On molecular and organic crystals with hydrogen in our tests, none with a Hubbard U, it put 14 formation energies 0.1 eV per atom below their measured enthalpies, and made volumes 5% too small, on average. Its competing phases and elements may have used any of our builds. Put on one zero, their energies agreed within 0.13 meV per atom in nine of ten, but about one magnetic run in fifty ended in another state."}, "notes": ["The hull is built from a list of measured and predicted phases of these elements, in the same method. Most of those were relaxed by a learned potential and then loosely by DFT, which in a few left the potential's cell as it was.", "The formation energy leaves out zero-point energy, which matters with so much hydrogen, and in our tests those of compounds rich in N–H bonds lay 0.06 to 0.19 eV per atom below their measured enthalpies.", "The cohesive energy is relative to free atoms, and not to free molecules.", "An organic compound can lie far above the hull and still keep, since its bonds change only over high barriers.", "The groups are judged by their atoms' distances, and leave out bonds to metals.", "A label such as C1 counts that element's sites, in the structure's order.", "The formation energy is relative to graphite, H₂ molecules, N₂ molecules, solid Br₂ and Cl₂ molecules.", "Our list of phases has no other structure of this formula, so none was compared.", "In a crystal of molecules, the gap in r²SCAN+rVV10 was typically 35 to 45% narrower than by G₀W₀ in our tests."], "values": {"formation_energy_eV_per_atom": -0.063, "energy_above_hull_meV_per_atom": 244, "cohesive_energy_eV_per_atom": 4.57, "band_gap_eV": 3.71, "gap_is_direct": true, "least_direct_gap_eV": 3.71, "density_g_per_cm3": 1.59, "volume_Å3_per_atom": 9.54, "magnetic_order": "none", "covalent_groups_of_non_metals_per_formula_unit": {"C14H18BrN2": 1}, "dimensions_of_bonding": 0, "is_polar": false, "nearest_neighbours_Å": {"H–N": 1.04, "C–H": 1.08, "C–C": 1.33, "C–N": 1.44, "C–Br": 1.91, "H–Cl": 1.97}, "neighbours": {"C1, C5 and C11": "2 H at 1.09 to 1.11 Å (105 to 108° apart), 1 N at 1.44 to 1.51 Å and 1 C at 1.50 to 1.52 Å (N–C–C 111 to 112°)", "C2": "1 H at 1.09 Å and 2 C at 1.33 and 1.50 Å (C–C–C 125°)", "C3": "2 H at 1.08 Å (119° apart) and 1 C at 1.33 Å", "C4 and C7": "1 H at 1.09 Å, 1 N at 1.48 Å and 2 C at 1.51 to 1.55 Å", "C6": "1 H at 1.09 Å and 3 C (1 at 1.49 and 2 at 1.55 Å)", "C8, C10, C13 and C14": "1 H at 1.08 to 1.09 Å and 2 C at 1.39 to 1.40 Å (C–C–C 119 to 121°)", "C9": "2 C at 1.39 Å (122° apart) and 1 Br at 1.91 Å", "C12": "3 C (2 at 1.40 and 1 at 1.49 Å)", "H1, H2, H3, H4, H5, H6, H7, H8, H9, H10, H11, H12, H14, H15, H17 and H18": "1 C at 1.08 to 1.11 Å", "H13": "1 N at 1.06 Å, facing 1 Cl at 1.97 Å (N–H···Cl 172°)", "H16": "1 N at 1.04 Å, facing 1 Cl at 2.14 Å (N–H···Cl 153°)", "N1": "3 C (1 at 1.44 and 2 at 1.48 Å)", "N2": "2 H at 1.04 and 1.06 Å (106° apart) and 2 C at 1.51 Å (C–N–C 117°)", "Br": "1 C at 1.91 Å", "Cl": "1 H at 1.97 Å"}, "lowest_mixture_of_other_formulas": [{"formula": "CH4", "space_group": "I-43m", "share_of_atoms": 0.347, "formation_energy_eV_per_atom": -0.258, "structure_is_from": "the Materials Project"}, {"formula": "C", "share_of_atoms": 0.319}, {"formula": "NH4Br", "space_group": "P-43m", "share_of_atoms": 0.167, "formation_energy_eV_per_atom": -0.6, "structure_is_from": "the Materials Project"}, {"formula": "NH4Cl", "space_group": "P-43m", "share_of_atoms": 0.167, "formation_energy_eV_per_atom": -0.706, "structure_is_from": "the Materials Project"}], "energy_above_that_mixture_meV_per_atom": 244}, "structure": {"cell": {"a": 7.363, "b": 7.346, "c": 13.137, "alpha": 83.16, "beta": 89.84, "gamma": 76.89}, "sites": [["C", "2i", 0.0084, 0.2417, 0.1276], ["C", "2i", 0.0866, 0.4091, 0.1395], ["C", "2i", 0.1003, 0.4781, 0.2275], ["C", "2i", 0.099, 0.0209, 0.7633], ["C", "2i", 0.1916, 0.0668, 0.8568], ["C", "2i", 0.2433, 0.9496, 0.6826], ["C", "2i", 0.2656, 0.7574, 0.7502], ["C", "2i", 0.28, 0.9867, 0.4022], ["C", "2i", 0.3137, 0.7919, 0.4166], ["C", "2i", 0.3755, 0.2342, 0.6418], ["C", "2i", 0.4002, 0.7399, 0.8397], ["C", "2i", 0.4026, 0.0384, 0.6547], ["C", "2i", 0.4234, 0.0702, 0.3668], ["C", "2i", 0.4833, 0.6795, 0.394], ["H", "2i", 0.025, 0.8695, 0.2607], ["H", "2i", 0.0499, 0.4154, 0.2978], ["H", "2i", 0.0892, 0.7261, 0.9394], ["H", "2i", 0.1226, 0.1267, 0.1086], ["H", "2i", 0.0996, 0.0663, 0.9221], ["H", "2i", 0.1407, 0.4728, 0.0702], ["H", "2i", 0.167, 0.5946, 0.2304], ["H", "2i", 0.1457, 0.0728, 0.4184], ["H", "2i", 0.1653, 0.943, 0.613], ["H", "2i", 0.2272, 0.2038, 0.8443], ["H", "2i", 0.2413, 0.3212, 0.6584], ["H", "2i", 0.2938, 0.6277, 0.714], ["H", "2i", 0.3773, 0.8891, 0.9655], ["H", "2i", 0.3805, 0.6314, 0.9004], ["H", "2i", 0.3983, 0.2227, 0.3578], ["H", "2i", 0.479, 0.9906, 0.8677], ["H", "2i", 0.4549, 0.2971, 0.1829], ["H", "2i", 0.4943, 0.4724, 0.5952], ["N", "2i", 0.0691, 0.8276, 0.7785], ["N", "2i", 0.3709, 0.9232, 0.885], ["Br", "2i", 0.1223, 0.6745, 0.4719], ["Cl", "2i", 0.3676, 0.8003, 0.1125]], "relaxed_in": "r²SCAN+rVV10", "before_relaxation": {"source": "a measured one from the Crystallography Open Database", "space_group": "P-1", "cell": {"a": 7.423, "b": 7.425, "c": 13.347, "alpha": 82.91, "beta": 89.5, "gamma": 77.18}, "sites": [["C", "2i", 0.0033, 0.2466, 0.1282], ["C", "2i", 0.0808, 0.4133, 0.1406], ["C", "2i", 0.0957, 0.4797, 0.2268], ["C", "2i", 0.1032, 0.0162, 0.7637], ["C", "2i", 0.1938, 0.0628, 0.8555], ["C", "2i", 0.2472, 0.9473, 0.6837], ["C", "2i", 0.2706, 0.7564, 0.751], ["C", "2i", 0.2799, 0.9856, 0.4022], ["C", "2i", 0.3132, 0.793, 0.4162], ["C", "2i", 0.379, 0.2309, 0.6423], ["C", "2i", 0.4036, 0.7408, 0.8392], ["C", "2i", 0.4054, 0.0369, 0.6552], ["C", "2i", 0.4221, 0.069, 0.3669], ["C", "2i", 0.4814, 0.6832, 0.3934], ["H", "2i", 0.0068, 0.8871, 0.2642], ["H", "2i", 0.0556, 0.421, 0.2875], ["H", "2i", 0.0943, 0.7189, 0.9252], ["H", "2i", 0.1025, 0.147, 0.1065], ["H", "2i", 0.1082, 0.0643, 0.9128], ["H", "2i", 0.1225, 0.4761, 0.0816], ["H", "2i", 0.1465, 0.5861, 0.228], ["H", "2i", 0.1626, 0.0589, 0.4165], ["H", "2i", 0.1787, 0.9411, 0.6204], ["H", "2i", 0.2198, 0.1884, 0.8408], ["H", "2i", 0.2633, 0.3049, 0.6583], ["H", "2i", 0.2937, 0.6459, 0.7129], ["H", "2i", 0.374, 0.899, 0.9528], ["H", "2i", 0.3858, 0.6398, 0.8915], ["H", "2i", 0.4015, 0.201, 0.3576], ["H", "2i", 0.464, 0.98, 0.8697], ["H", "2i", 0.4677, 0.2912, 0.1843], ["H", "2i", 0.4993, 0.4487, 0.5978], ["N", "2i", 0.0739, 0.8234, 0.7785], ["N", "2i", 0.3719, 0.922, 0.8843], ["Br", "2i", 0.1231, 0.6754, 0.4708], ["Cl", "2i", 0.3647, 0.8063, 0.1103]]}}, "measured": ["Measured at 100 K: a = 7.423 Å, b = 7.425 Å, c = 13.347 Å, α = 82.91°, β = 89.50° and γ = 77.18° (Journal of Organic Chemistry, 2012; COD 4027416). The relaxed volume is 3.5% smaller. In the measured cell, the relaxed fractional coordinates put every atom but H within 0.06 Å of its measured place, and every H within 0.21 Å. A measured place of H is often rough, above all where it was found with X-rays, which hardly see H and put it too near the atom that it is bonded to."], "notes_on_the_results": {"notes": ["DFT reaches this structure both by itself and after a learned potential has taken the relaxation's first steps. No distortion of lower symmetry was looked for, except any that an order of spins or orbitals brings, so the crystal may be unstable against one.", "The strongest bonds, judged by their lengths, form separate C₁₄H₁₈N₂Br groups and single Cl atoms, and the shortest contact between those is H–Cl at 1.97 Å. Between atoms other than H it is N–Cl at 3.02 Å.", "No moments survive from a start with parallel spins.", "The band gap is direct, at a point near k = (0.12, 0.33, 0.5). The valence bands are as high at the zone-boundary point k = (0, 0.5, 0.5), to within 0.01 eV. The conduction bands are as low at a point near k = (0.22, 0.26, 0.43), to within 0.01 eV. Here k is in the reciprocal axes of the conventional cell."]}, "run_times": {"relaxation_and_ground_state": ["The learned potential PET-MAD, first guess at the structure, which DFT may not use (72 atoms): 42 s on 4 vCPUs (AMD EPYC).", "r²SCAN+rVV10 single point, 2 runs (72 atoms, 18 k-points, spin-polarised): 24 to 29 s each on 16 vCPUs (Intel Xeon).", "r²SCAN+rVV10 relaxation, 3 runs (72 atoms): from 35 s (60 k-points, 2 steps) to 75 s (18 k-points, 14 steps) on 16 vCPUs (Intel Xeon), summing to 2.6 min.", "r²SCAN+rVV10 single point with band energies, 2 runs (72 atoms, 18 k-points): 33 s (bands at 52 k-points) and 40 s (bands at 73 k-points) on 16 vCPUs (Intel Xeon).", "Together these used 77 vCPU-minutes."]}}